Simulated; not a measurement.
{"formula": "Sr2NiIrO6", "space_group": "P2_1/c", "property": "refractive index and optical absorption", "method": {"name": "r²SCAN+U by independent particles, moved to HSE06's gap, without excitons, local fields, phonons or spin–orbit coupling", "program": "dft", "known_error": "We have no test on magnets, and in our tests on 54 other crystals with direct gaps over 1.2 eV, it missed the refractive index measured below the gap by 3% on average."}, "notes": ["Spin–orbit coupling, which is left out, may change the gap and this spectrum.", "The onsets share the error of HSE06's gap. In our tests on 44 magnetic insulators of 3d metals, HSE06 missed the measured gap, mostly an edge of absorption, by 0.7 eV on average, and was usually too wide.", "The remaining notes are on the crystal's structure and ground state.", "With spin–orbit coupling a gap in r²SCAN+U is usually too narrow, so it needn't be nearer the real one than the gap without.", "The magnetic orders were compared without spin–orbit coupling, which is strong on Ir, and can change which is lowest.", "r²SCAN+U can choose the wrong magnetic order, or give one to a crystal that really has none."], "caution": "Some of these results are doubtful; see the notes after them.", "values": {"refractive_index_at_long_wavelengths": 2.53, "electronic_permittivity": 6.4, "refractive_index_at_589_nm": 3.2, "refractive_index_at_589_nm_by_polarisation": {"nearly perpendicular to the bc plane": 3.08, "at 7° from c": 3.19, "along b": 3.34}, "birefringence_at_long_wavelengths": 0.045, "birefringence_at_589_nm": 0.255, "abbe_number": null, "onset_of_direct_absorption_at_1_per_μm_eV": 2.04, "onset_above_band_gap_eV": 0.03, "onset_of_direct_absorption_at_10_per_μm_eV": 2.3, "direct_absorption_at_589_nm_per_μm": 4.8, "efficiency_of_an_ideal_solar_cell_0.5_μm_thick_by_direct_absorption_percent": 21.8}, "structure": {"cell": {"a": 5.58, "b": 5.548, "c": 9.641, "beta": 125.27}, "sites": [["Sr", "4e", 0.2525, 0.019, 0.7497], ["Ni", "2a", 0, 0, 0], ["Ir", "2d", 0.5, 0, 0.5], ["O", "4e", 0.2084, 0.0036, 0.2575], ["O", "4e", 0.2591, 0.7177, 0.0263], ["O", "4e", 0.3098, 0.2307, 0.0257]], "relaxed_in": "r²SCAN+U (U = 2.4 eV on Ni)", "starting_structure": "a calculated one from the Alexandria database"}, "ground_state": {"method": "r²SCAN+U", "program": "dft", "energy_above_hull_meV_per_atom": 0, "magnetic_order": "antiferromagnetic"}, "notes_on_the_results": {"notes": ["Every transition is moved up by 1.14 eV, which makes the least direct gap 2.01 eV, as in HSE06. That is also its band gap, to within 0.02 eV.", "The transition across r²SCAN+U's least direct gap is forbidden or nearly so: its Kane energy 2|p|²/m is under 0.01 eV. No transition at that point up to 3.0 eV higher has a mean Kane energy of 1 eV.", "The polarisations' onsets lie close together: their spread, from where one reaches 1 per μm to where all do, is 0.04 eV.", "Up to 9 eV, the mean ε₂, smoothed by 0.1 eV, has peaks of 5.6 at 2.5 eV, 9.9 at 3.5 eV, 3.5 at 5.4 eV and 3.6 at 6.7 eV.", "Light of 589 nm lies above the direct gap, so the index there is the real part of a complex one, which we haven't tested and which can change fast with the wavelength. The mean index doesn't rise from 656 nm to 486, where it is 2.90 and 1.92, so it has no Abbe number.", "Sunlight (AM1.5G) offers 14.5 mA/cm² above the band gap of 2.00 eV, of which a film 500 nm thick on a mirror, with no reflection at its front, absorbs 13.9. With only the radiative loss of a perfect absorber with that gap, a film's efficiency would be 21.8%. That is as uncertain as the absorption near the edge.", "The shift exceeds the gap that it corrects, so the strength of the absorption near the edge is uncertain. Where that absorption is strong, the index is uncertain too, even at long wavelengths. In a magnet one shift for all transitions is crude, and those within an ion's own shell, which colour many such crystals, are missing. Its magnetic order, with its orbitals, has less symmetry than the given structure, and so adds to any difference between polarisations. Domains, or warmth, would average that part out. If p, d or f levels of Ir form a band edge, spin–orbit coupling mixes them, which can brighten a weak or forbidden transition, though not one that parity forbids.", "HSE06 can hold up moments and open a false gap in a compound of a 4d or 5d metal that is really a metal, as many ruthenates and molybdates are.", "The remaining notes are on the crystal's structure and ground state.", "In its magnetic order, a distortion shifts atoms by up to 0.02 Å, which is averaged out in the structure that is given.", "The ground state's band edges weren't searched for again with spin–orbit coupling, so its gap with that may be too wide.", "The crystal has moments on Ir, which has no U, and in our tests on such compounds the gap in r²SCAN+U was typically a third of HSE06's."]}, "run_times": {"this_property": ["HSE06 single point with band energies (40 atoms, 18 k-points, bands at 10 k-points, spin-polarised): 4.7 min on 32 vCPUs (Intel Xeon).", "r²SCAN+U single point with independent-particle optics, 2 runs (40 atoms, 96 k-points, spin-polarised): 5.4 min (1 k-point for the optics, 130 empty bands) and 2.0 h (190 empty bands, k·p interpolation between the k-points) on 16 vCPUs (AMD EPYC).", "Together these used 36 vCPU-hours."]}}